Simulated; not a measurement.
{"material": "amorphous Hf₅₄La₄₆ oxynitride with 15% N", "family": "amorphous high-κ oxides", "design": {"base": "Hf", "second": "La", "second_percent": 46, "third": null, "third_percent": 0, "fourth": null, "fourth_percent": 0, "nitrogen": 15}, "nominal_atomic_percent": {"Hf": 20.4, "La": 17.38, "N": 9.33, "O": 52.88}, "method": "One cell of this glass, which learned potentials quenched from the melt and DFT then relaxed. One cell's values scatter about the glass's. Springs kept the hot anions from pairing. So fast a quench leaves more disorder than a real glass has, and the composition may really crystallise or unmix. VASP then calculated the cells in r²SCAN+rVV10 at one k-point, without spin. A cell counts as relaxed if no force is over 0.15 eV/Å. A learned potential proposes how the ions follow a strain or a field, and directions in which it slides are pinned. That can leave one cell's modulus a fifth too high. The moduli are Voigt's averages, an upper bound. Neighbours are counted within 1.32 times the cation's usual distance to its three nearest anions, and their means are over the cations. The mean bond length averages each kind of bond's median. The formation energy is from the elements' crystals and molecules, whose runs had their own cutoff and k-meshes, with no correction. The electrons' responses are plain r²SCAN's. The spectrum is of independent electrons on a finer mesh, with the empty bands raised by HSE06's shift. Tauc's line is fitted where α is 30,000 to 200,000 per cm, and no gap is given where it ends well below the cells' lowest transitions. The index is at 633 nm, from ε∞ in a finite field, with that spectrum's dispersion.", "check_against_measurements": {"summary": "Against measurements on dense films and bulk glasses of oxides and oxynitrides, this method's mean error, and its root-mean-square error in a change, were: density 1% low and 5% (45 cases); Young's modulus 18% low and 21% (29 cases); index 1% high and 3% (34 cases); dielectric constant κ 3% low and 37% (76 cases); Tauc gap 13% low and 23% (31 cases, and 1 with no value). Over amorphous materials of all sorts, they were 1% high and 2% for 50 bond lengths, and 1% high and 13% for 53 coordination numbers. No formation energy or thermal conductivity was compared.", "properties": {"density": {"bar": "met", "least_change_taken_as_resolved": "12%"}, "Young's modulus": {"bar": "missed, with an error in a change of 21% (23% among films), against a bar of 11% and 64% for predicting no change", "least_change_taken_as_resolved": "26%"}, "refractive index": {"bar": "missed, with an error in a change of 4.1% among films, against a bar of 3.5% and 19% for predicting no change", "least_change_taken_as_resolved": "7%"}, "dielectric constant κ": {"bar": "missed, with an error in a change of 37% (45% among films), against a bar of 15% and 90% for predicting no change", "least_change_taken_as_resolved": "57%"}, "Tauc gap": {"bar": "missed, with an error in a change of 23%, against a bar of 9% and 39% for predicting no change", "least_change_taken_as_resolved": "26%"}, "mean bond length": {"bar": "missed, with an error in a change of 2.7% among films, against a bar of 2% and 22% for predicting no change", "least_change_taken_as_resolved": "4%"}, "mean coordination number": {"bar": "missed, with an error in a change of 13% (15% among films), against a bar of 10% and 69% for predicting no change", "least_change_taken_as_resolved": "17%"}}}, "known_limit": "In the comparison with measurements, five of nine films with much La or Zr had a calculated κ of 1.6 to 1.8 times the measured one, though two of LaLuO₃ had a third too little. So a rise in κ that comes from adding either may not be real.", "doubts": [], "atoms_in_the_cell": {"Hf": 20, "La": 17, "N": 9, "O": 52}, "density_g_per_cm3": 7.774, "youngs_modulus_gpa": 110.309, "mean_coordination": 6.135, "mean_bond_length_angstrom": 2.292, "formation_energy_ev_per_atom": -3.426, "static_dielectric_constant": 21.581, "refractive_index": 2.152, "tauc_gap_ev": 4.318, "bulk_modulus_gpa": 93.301, "shear_modulus_gpa": 42.331, "electronic_dielectric_constant": 4.45, "hse06_gap_between_levels_at_gamma_ev": 4.291, "failures": [], "structure_from_the_learned_potential": {"cubic_cell_side_angstrom": 11.355, "positions_angstrom": {"Hf": [[8.232, 2.503, 5.161], [2.735, 6.826, 2.647], [8.951, 2.48, 10.539], [4.096, 10.612, 10.558], [5.216, 1.704, 9.084], [4.049, 6.512, 6.582], [0.57, 6.485, 7.458], [1.806, 6.921, 10.979], [10.452, 8.935, 8.479], [4.994, 3.357, 6.579], [6.653, 4.47, 9.513], [8.269, 7.532, 3.484], [8.423, 10.709, 3.967], [2.323, 8.841, 8.468], [7.923, 5.559, 1.048], [9.948, 5.953, 9.791], [9.446, 0.125, 7.051], [10.424, 5.3, 4.328], [7.471, 1.895, 1.997], [1.996, 9.863, 1.836]], "La": [[5.521, 9.468, 2.54], [2.446, 3.996, 8.831], [5.527, 7.344, 10.893], [0.25, 0.407, 10.106], [4.098, 3.778, 0.686], [0.374, 4.018, 1.204], [7.711, 10.768, 10.099], [5.788, 5.091, 3.803], [3.846, 1.291, 3.261], [5.431, 10.337, 6.377], [0.011, 1.217, 3.733], [10.373, 3.35, 7.617], [7.552, 7.029, 6.932], [2.073, 0.591, 6.931], [0.205, 8.813, 4.635], [10.443, 8.524, 0.715], [2.204, 4.12, 4.499]], "N": [[1.346, 7.961, 1.356], [6.19, 4.994, 0.026], [6.853, 7.077, 2.04], [8.809, 4.307, 9.468], [4.865, 3.704, 8.758], [2.583, 6.74, 8.076], [0.647, 8.165, 9.66], [9.851, 7.003, 8.048], [9.321, 1.234, 8.827]], "O": [[7.215, 9.136, 4.402], [7.015, 11.298, 2.612], [4.353, 1.421, 7.19], [8.661, 6.885, 11.098], [3.698, 5.003, 2.658], [11.186, 3.582, 3.516], [11.238, 6.102, 0.044], [1.902, 1.76, 4.936], [7.292, 3.277, 3.588], [6.499, 6.367, 8.905], [0.389, 5.16, 5.99], [5.51, 10.988, 9.03], [3.606, 6.732, 0.707], [5.364, 8.024, 6.762], [9.796, 9.798, 10.229], [11.236, 10.768, 7.804], [5.63, 5.287, 6.285], [0.25, 5.034, 8.846], [5.507, 2.245, 1.791], [3.548, 8.614, 10.11], [0.629, 8.451, 6.924], [3.631, 10.822, 1.187], [8.571, 9.742, 7.762], [10.103, 1.769, 5.946], [4.526, 3.125, 4.631], [3.383, 8.666, 2.964], [3.16, 4.396, 6.643], [3.397, 6.551, 4.745], [3.135, 9.858, 6.927], [0.968, 6.045, 3.399], [9.204, 4.242, 5.568], [4.719, 10.86, 4.343], [10.211, 10.617, 5.1], [9.934, 7.231, 4.882], [2.158, 4.82, 11.019], [0.438, 10.611, 0.81], [6.939, 2.8, 6.64], [8.506, 3.514, 1.041], [8.383, 0.902, 0.403], [7.793, 0.35, 5.696], [10.921, 2.48, 11.039], [2.197, 2.693, 2.044], [3.946, 1.403, 10.508], [6.887, 2.283, 9.98], [8.994, 1.335, 3.429], [9.364, 5.901, 2.603], [2.367, 10.794, 9.395], [9.469, 9.202, 2.868], [5.845, 9.682, 0.009], [7.378, 6.382, 4.781], [1.062, 2.182, 8.299], [1.351, 10.601, 3.54]]}}, "structure_relaxed_by_dft": {"cubic_cell_side_angstrom": 11.374, "positions_angstrom": {"Hf": [[8.257, 2.516, 5.169], [2.742, 6.836, 2.647], [8.954, 2.482, 10.553], [4.125, 10.627, 10.575], [5.219, 1.71, 9.099], [4.077, 6.525, 6.587], [0.575, 6.505, 7.476], [1.771, 6.905, 11.008], [10.461, 8.95, 8.483], [5.008, 3.364, 6.587], [6.67, 4.482, 9.51], [8.266, 7.545, 3.506], [8.439, 10.735, 3.984], [2.337, 8.859, 8.501], [7.944, 5.566, 1.07], [9.951, 5.961, 9.81], [9.467, 0.132, 7.064], [10.447, 5.326, 4.341], [7.485, 1.903, 2.014], [2.008, 9.879, 1.83]], "La": [[5.537, 9.506, 2.536], [2.441, 4.011, 8.828], [5.538, 7.339, 10.92], [0.244, 0.404, 10.11], [4.116, 3.78, 0.662], [0.358, 3.991, 1.196], [7.725, 10.78, 10.095], [5.768, 5.102, 3.811], [3.841, 1.3, 3.266], [5.456, 10.349, 6.374], [0.035, 1.24, 3.712], [10.394, 3.371, 7.624], [7.579, 7.055, 6.933], [2.063, 0.576, 6.931], [0.199, 8.836, 4.637], [10.455, 8.543, 0.732], [2.209, 4.139, 4.509]], "N": [[1.341, 7.975, 1.37], [6.213, 4.983, 0.018], [6.833, 7.041, 2.079], [8.83, 4.31, 9.471], [4.862, 3.72, 8.785], [2.598, 6.746, 8.078], [0.654, 8.163, 9.669], [9.853, 7.014, 8.064], [9.35, 1.227, 8.845]], "O": [[7.224, 9.153, 4.417], [7.023, 11.331, 2.631], [4.342, 1.439, 7.207], [8.678, 6.889, 11.145], [3.654, 4.985, 2.643], [11.203, 3.613, 3.519], [11.245, 6.108, 0.063], [1.896, 1.774, 4.952], [7.311, 3.298, 3.599], [6.524, 6.398, 8.939], [0.392, 5.177, 6.011], [5.527, 11.018, 9.033], [3.591, 6.716, 0.692], [5.388, 8.049, 6.78], [9.813, 9.784, 10.247], [11.258, 10.784, 7.808], [5.663, 5.298, 6.332], [0.24, 5.069, 8.876], [5.52, 2.287, 1.818], [3.584, 8.641, 10.121], [0.623, 8.466, 6.936], [3.655, 10.827, 1.188], [8.583, 9.756, 7.778], [10.118, 1.77, 5.965], [4.528, 3.135, 4.644], [3.394, 8.68, 2.95], [3.189, 4.425, 6.645], [3.487, 6.542, 4.721], [3.13, 9.871, 6.944], [0.973, 6.095, 3.451], [9.236, 4.252, 5.578], [4.722, 10.893, 4.349], [10.235, 10.636, 5.1], [9.93, 7.255, 4.896], [2.141, 4.794, 11.039], [0.457, 10.633, 0.81], [6.953, 2.807, 6.636], [8.54, 3.515, 1.045], [8.334, 0.916, 0.378], [7.801, 0.352, 5.707], [10.928, 2.462, 11.059], [2.138, 2.636, 2.08], [3.986, 1.398, 10.56], [6.91, 2.296, 9.944], [9.013, 1.339, 3.433], [9.374, 5.916, 2.614], [2.38, 10.809, 9.419], [9.466, 9.22, 2.867], [5.879, 9.701, 0.007], [7.397, 6.366, 4.79], [1.073, 2.196, 8.297], [1.368, 10.624, 3.539]]}}, "run_times": ["melt and quench on the learned potential PET-MAD-S 1.6 (with VASP's single points, to correct its pressure), 6 runs (98 to 103 atoms): 5,652 to 10,372 s each on 4 vCPUs (AMD EPYC, Intel Xeon).", "r²SCAN+rVV10 relaxation in VASP, 6 runs (98 to 103 atoms): 624 to 3,049 s each on 16 vCPUs (AMD EPYC, Intel Xeon).", "r²SCAN response to a field in VASP, 4 runs (98 to 103 atoms): 2,715 to 4,446 s each on 16 vCPUs (AMD EPYC).", "r²SCAN+rVV10 force constants in VASP, 4 runs (98 to 103 atoms): 1,060 to 1,921 s each on 16 vCPUs (AMD EPYC, Intel Xeon).", "r²SCAN+rVV10 elastic constants in VASP, 6 runs (98 to 103 atoms): 1,641 to 5,587 s each on 16 vCPUs (AMD EPYC, Intel Xeon).", "HSE06 levels in VASP, 4 runs (98 to 103 atoms): 394 to 1,115 s each on 16 vCPUs (AMD EPYC).", "r²SCAN optical spectrum in VASP, 4 runs (98 to 103 atoms): 1,071 to 1,511 s each on 16 vCPUs (AMD EPYC).", "a step, with no result: 8,398 s on 16 vCPUs (AMD EPYC)."]}